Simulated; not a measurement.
{"formula": "Mg2RuIn", "space_group": "Immm", "property": "plasma frequency and Fermi velocity", "method": {"name": "r²SCAN", "program": "Our DFT code and BoltzTraP2 26.3.1", "known_error": "In our tests on 28 metals, its plasma frequencies missed the measured ones by 13% in the median and were mostly too high, most of all in the magnets Fe and FeSn, at 1.7 and 2.6 times the measured."}, "notes": ["BoltzTraP2 interpolated the bands from 454 irreducible k-points. The sums over the Fermi surface are at 300 K, without spin–orbit coupling. The plasma frequency is Drude's, unscreened. All electrons are taken to have one mean free path λ, which isn't calculated. Correlations that make electrons heavier are left out."], "structure": {"cell": {"a": 3.347, "b": 4.524, "c": 9.404}, "sites": [["Mg", "4i", 0, 0, 0.2254], ["Ru", "2b", 0, 0.5, 0.5], ["In", "2d", 0.5, 0, 0.5]], "relaxed_in": "r²SCAN", "starting_structure": "a calculated one from the Alexandria database"}, "values": {"plasma_frequency_eV": 4.05, "rms_fermi_velocity_1e5_m_per_s": 6.68, "resistivity_times_mean_free_path_1e-16_ohm_m2": 20.2, "lowest_plasma_frequency_eV": 2.72, "highest_plasma_frequency_eV": 5.13, "resistivity_times_mean_free_path_along_best_axis_1e-16_ohm_m2": 12.5, "resistivity_times_mean_free_path_along_worst_axis_1e-16_ohm_m2": 45.9}, "ground_state": {"method": "r²SCAN", "program": "our DFT code", "energy_above_hull_meV_per_atom": 48, "magnetic_order": "none"}, "repeats": [{"of": "a sum over the Fermi surface", "report": ["Fermi surface at 300 K, on the structure that our DFT code relaxed, by BoltzTraP2 on VASP's bands in r²SCAN without spin–orbit coupling.", "The plasma frequency is 5.12 eV along b, 3.94 along a and 2.72 along c, with a root mean square of 4.05. The root-mean-square velocity is 6.67 × 10⁵ m/s. On its own k-mesh and at 300 K, this sum has 0.25 states per eV and atom at the Fermi level.", "With one mean free path for all electrons, the resistivity times that path is 12.5 × 10⁻¹⁶ Ω m² along b, 21.5 along a and 46.0 along c, with a harmonic mean of 20.2.", "Each run chooses its own uniform k-mesh, which here has 3,000 points, so part of any difference from another run may be the mesh's."], "run_times": {"this_calculation": ["BoltzTraP2, band interpolation and Boltzmann transport, 2 runs (4 atoms, 3 bands): 6 s (171 irreducible k-points) and 6 s (454 irreducible k-points) on 4 vCPUs (AMD EPYC)."]}}], "notes_on_the_results": {"notes": ["The plasma frequency is 5.13 eV along b, 3.95 along a and 2.72 along c, with a root mean square of 4.05. On their own k-mesh, these sums have 0.25 states per eV and atom at the Fermi level.", "The resistivity times λ is 12.5 × 10⁻¹⁶ Ω m² along b, 21.5 along a and 45.9 along c, with a harmonic mean of 20.2."]}, "run_times": {"this_property": ["Our DFT code, r²SCAN single point with band energies, 3 runs (4 atoms, 648 k-points): from 11 s (bands at 171 k-points) to 14 s (bands at 320 k-points) on 4 vCPUs (Intel Xeon), summing to 38 s.", "BoltzTraP2, band interpolation and Boltzmann transport, 2 runs (4 atoms, 3 bands): 7 s (171 irreducible k-points) and 7 s (454 irreducible k-points) on 4 vCPUs (AMD EPYC).", "Together these used 3.5 vCPU-minutes."]}}